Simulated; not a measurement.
{"material": "amorphous Ge₅₀Si₁₄Se₃₆", "nominal_atomic_percent": {"Ge": 50.0, "Se": 36.0, "Si": 14.0}, "how_its_cells_were_made": "A learned potential (a NEP) cooled 6 melts of about 100 atoms (starting temperature 1200 K) at 0.7 K/ps, under 0.3 GPa, and another, PET-MAD, annealed them. VASP, in r²SCAN+rVV10 without spin, then relaxed each glass's atoms and volume at 0 K. The melts were cooled under a load, which was chosen to bring six trial glasses near their measured densities. So fast a quench leaves more disorder than a real glass has, and the composition may really crystallise or unmix.", "cell": "Number 5 of 6. One cell's values scatter about the glass's.", "atoms_in_the_cell": {"Ge": 50, "Se": 36, "Si": 14}, "structure": {"method": "A learned potential's quench, last relaxed in r²SCAN+rVV10 by our DFT code.", "cubic_cell_side_angstrom": 13.619, "positions_angstrom": {"Ge": [[2.27, 12.35, 1.47], [4.03, 3.8, 10.19], [11.81, 1.5, 1.0], [4.15, 5.38, 8.35], [7.54, 3.59, 1.28], [8.86, 11.16, 7.61], [12.78, 4.06, 4.86], [10.64, 2.92, 8.22], [1.59, 2.88, 13.5], [10.39, 1.13, 5.0], [3.43, 0.86, 2.59], [5.26, 10.8, 12.79], [6.69, 3.79, 12.58], [1.58, 4.94, 5.32], [7.7, 0.29, 12.72], [0.68, 4.51, 9.16], [6.11, 6.79, 8.33], [9.71, 6.63, 11.76], [7.89, 5.17, 8.72], [1.8, 2.74, 10.53], [5.52, 10.23, 3.5], [8.07, 7.46, 4.68], [8.83, 10.19, 11.93], [7.66, 13.03, 8.83], [5.21, 12.44, 9.08], [0.88, 12.17, 5.65], [12.74, 3.87, 7.38], [9.61, 5.52, 3.86], [6.86, 3.25, 3.67], [8.44, 9.61, 9.58], [3.76, 5.55, 0.95], [9.02, 0.39, 10.7], [8.59, 4.53, 11.09], [4.15, 10.57, 1.4], [5.9, 7.31, 5.88], [8.38, 8.11, 13.24], [1.92, 1.15, 8.58], [9.07, 3.32, 4.85], [11.34, 0.78, 7.33], [11.06, 12.19, 8.33], [0.83, 13.0, 9.82], [5.08, 1.71, 6.34], [10.04, 2.62, 10.52], [8.49, 3.33, 7.21], [0.61, 11.21, 3.38], [0.0, 1.61, 7.08], [13.4, 5.69, 1.28], [3.97, 4.05, 6.26], [11.91, 6.04, 12.8], [7.43, 1.14, 7.09]], "Se": [[3.57, 9.07, 4.53], [1.9, 8.05, 9.96], [11.85, 11.82, 3.28], [11.04, 11.01, 12.26], [3.86, 0.57, 12.47], [13.5, 11.49, 7.95], [9.38, 5.11, 1.47], [2.07, 5.86, 3.07], [3.22, 12.06, 6.02], [13.43, 13.44, 13.56], [2.02, 11.38, 11.18], [11.84, 6.24, 4.21], [1.31, 7.11, 6.39], [4.87, 10.16, 8.26], [0.07, 8.88, 3.19], [13.53, 3.23, 1.77], [2.94, 8.51, 0.83], [5.8, 2.18, 9.76], [11.95, 8.87, 9.09], [3.85, 2.84, 1.2], [12.54, 5.63, 10.35], [2.16, 1.92, 4.31], [5.38, 8.59, 11.78], [5.61, 1.13, 3.98], [6.81, 8.11, 2.56], [9.77, 6.4, 7.8], [1.68, 5.39, 13.16], [5.41, 5.13, 4.58], [9.34, 9.52, 4.65], [8.04, 11.61, 1.87], [12.3, 2.5, 11.44], [8.45, 13.36, 5.29], [10.31, 8.58, 1.16], [4.92, 5.27, 11.99], [8.45, 1.35, 1.14], [13.07, 8.23, 12.74]], "Si": [[5.87, 1.6, 11.99], [6.18, 8.86, 9.62], [12.75, 0.25, 11.42], [1.98, 6.37, 8.42], [8.73, 9.48, 2.44], [9.98, 7.77, 9.61], [13.33, 7.79, 10.55], [10.93, 12.63, 10.71], [7.46, 11.6, 13.24], [12.07, 0.49, 3.35], [0.29, 0.77, 4.89], [3.76, 0.07, 7.51], [4.13, 12.24, 11.25], [2.22, 8.19, 2.97]]}}, "density": {"method": "The volume that VASP's r²SCAN+rVV10 gave after the learned potential's quench.", "known_error": "It was about 4% under the measured density in 32 chalcogenide glasses and films.", "g_per_cm3": 4.51}, "thermal_conductivity": {"method": "Calculated by the harmonic theory of Allen and Feldman, in r²SCAN+rVV10 without spin, by our plane-wave PAW DFT code. That relaxed the cell's atoms again at its volume, to 0.003 eV/Å, and found its force constants by perturbation theory, at 300 eV and Γ. They were interpolated to 4×4×4 wavevectors. The long-ranged forces of the Born charges are left out in this cell, where the filled and empty levels at that k-point, which may be a defect's, lie within 0.5 eV, and the levels there are smeared by 0.05 eV. A mode's diffusivity sums its couplings to the others by the heat flux, and we gave that sum's delta function a Gaussian's standard deviation of 0.51 meV, which is four spacings of the lower half of the modes. The modes have Bose–Einstein statistics, and the structure is frozen at every temperature. Anharmonicity, the long free paths of sound waves, any electrons' heat and a film's interfaces are left out.", "known_error": "It usually reads low, and it failed its check on changes. For about 35 chalcogenide glasses and films at room temperature, it gave a median of about 0.75 of the measured value, and 0.6 to 1.15 for eight in ten. Most bulk selenides read about 0.7, as did Ge₂Sb₂Te₅, the best-measured film, while one laboratory's films and two Te-rich glasses mostly read high. It followed the changes among bulk Ge–Ga–Se glasses, but among like tellurides it did worse than assuming none. Other temperatures are unchecked, and many such glasses soften or crystallise below 600 K.", "at_300_k_w_per_m_k": 0.232, "along_x_y_and_z_at_300_k_w_per_m_k": [0.242, 0.226, 0.229], "by_temperature_w_per_m_k": {"100 K": 0.201, "150 K": 0.219, "200 K": 0.226, "250 K": 0.23, "300 K": 0.232, "400 K": 0.235, "500 K": 0.236, "600 K": 0.236}}, "run_times": ["r²SCAN+rVV10 relaxation, perturbation theory and Allen–Feldman sums in our DFT code (100 atoms): 735 s on 16 vCPUs (AMD EPYC)."]}